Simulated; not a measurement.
{"film": "amorphous In–Ga oxide (In:Ga = 2:1)", "defect": "one H in an oxygen vacancy", "method": "Plane-wave PAW DFT in VASP 6.6.1, with the potentials In_d, Ga_d_GW, Zn, O and H, at 450 eV, in a periodic amorphous cell of about 72 metal atoms, made self-consistent at the one k-point (¼, ¼, ¼). Each run begins with a rough one in PBEsol, which in a charged cell gives a BRMIX warning, as it starts from neutral atoms. Every run is a single point at a structure that r²SCAN relaxed in our DFT code, in a cell that a learned potential had quenched. A defect's structure is a minimum from a search about one site. It needn't be the lowest there, nor its charge the stable one. The cell has one defect for about 100 O, and a uniform background cancels any charge. Its O are matched to the perfect film's by the least movement, which also names any vacant site, and a distance from the defect is from the nearest of that site and its H. r²SCAN and LAK are meta-GGAs, and HSE06 is a screened hybrid. A quadrupole coupling, as NMR sees it, is C_Q = eQV_zz/h, where V_zz is the largest principal value in size of the electric field gradient at the nucleus, with the atoms at rest and no spin. η is that tensor's asymmetry, from 0 to 1, and near 1 the sign of C_Q means little. Q is 2.85783 for ²H, −25.58 for ¹⁷O, 772 for ¹¹⁵In, 107 for ⁷¹Ga and 122 for ⁶⁷Zn, in mb (Pyykkö, Mol. Phys. 116, 1328, 2018), the last good to 8%. The cores are frozen, so their polarisation is left out. The atoms described are any H, any hydroxyl's O, the nearest metal to any H on metal and, where electrons are trapped, the nearby metal or pair of metals whose spheres gain most s electrons in r²SCAN. Beside an H, those must also match the metals that hold the electrons in our DFT code. If that leaves no O or no metal, the most changed one is added, which is that within 4 Å whose 1s level the defect moves most, up or down. In, Ga and Zn count as bonded to O within 2.65, 2.35 and 2.5 Å, and to H within 2.45, 2.2 and 2.25, and H to O within 1.3.", "film's_making": "The film is modelled by 8 cubic, periodic and stoichiometric cells of 180 atoms, with no surface and no hydrogen of their own. A learned potential cooled each from a melt, at 10 K/ps from 1,900 to 700 K, at no pressure. r²SCAN relaxed the cells to zero pressure, though a cube keeps a shear stress of about 1 GPa, and aged them: it put a vacancy (neutral, and +2) or a proton at each O, or a hydride beside each metal atom, relaxed, undid that and relaxed again, and kept any form that was over 0.04 eV lower with no O–O or metal–metal bond. A wider search can still find lower ones. A sputtered or ALD film isn't made so, and its structure may differ.", "known_errors": "Against PySCF's r²SCAN with all electrons in 11 small molecules, the gradients at In, Ga and Zn were on average 10 to 12% too small with the usual potentials, and 2 to 4% with semicore ones, which free the next s and p shells. With either they were about 4% too small at O, and 3% too large at H. In four cells of amorphous InGaZnO₄, semicore potentials raised In's by 10%, Ga's by 9% and Zn's by 4%. No value here is corrected for that. In five defects' cells with the usual potentials, a cutoff of 600 eV or four k-points moved an element's in r²SCAN by under 1% on average. No larger cell was tried, and no second code has repeated a film.", "lab_check": "Against seven measured couplings of Zn, Ga and O in crystalline oxides and hydroxides, r²SCAN's median miss was 20%, which misses our bar of 15%, LAK's 20% and HSE06's 18%. r²SCAN's were 20 to 26% too small at three Ga, 43% at the one Zn, and up to 17% too large at three O. With semicore potentials, which we tried afterwards, its median miss was 18%. We found none at In or H, or in a film.", "series": "Quadrupole couplings: single H atoms in oxygen vacancies in amorphous In–Ga oxide (In:Ga = 2:1)", "cell": {"name": "cell 4, site 80", "atoms_with_no_defect": "In48 Ga24 O108", "side_Å": 13.19, "film's_density_g/cm³": 6.44}, "charge": "+1", "hydrogen_is": "H on metal", "metals_about_the_vacant_site_in_the_perfect_film": "In2Ga", "atoms_within_4_Å_of_the_defect_or_described_below,_by_their_numbers_in_this_cell,_xyz_in_Å": "the vacant site: -0.19 -0.13 0.04; H 179: 0.00 0.00 0.00; Ga 65: -0.04 1.50 -0.87; In 17: 1.57 -1.06 0.79; In 33: -1.91 0.10 1.35; O 101: -1.72 1.95 -0.09; O 112: 2.65 -0.02 -0.77; O 143: -2.74 -1.19 0.03; O 160: 1.14 2.54 0.16; O 83: 0.47 -2.84 0.63; O 107: 2.12 0.75 1.95; O 129: 0.14 1.37 -2.65; O 121: -0.83 1.03 2.85; O 78: -1.67 -1.79 2.47; In 14: -1.89 -2.99 0.68; In 18: 0.79 2.30 2.58; In 7: 3.19 1.73 0.21; O 165: -2.68 0.34 -2.67; O 81: 1.33 -2.89 -2.09; In 23: -3.08 -1.65 -1.94", "nuclei": [{"nucleus": "²H of atom 179", "is": "an H on metal", "neighbours_(and_how_many_O_each_metal_has)": "Ga at 1.73 Å (3 O), In at 2.06 Å (5 O), In at 2.34 Å (5 O); nearest O at 2.60 and 2.76 Å", "C_Q_MHz": {"r²SCAN": 0.047, "LAK": 0.049, "HSE06": 0.049}, "η": {"r²SCAN": 0.52, "LAK": 0.54, "HSE06": 0.51}}, {"nucleus": "¹⁷O of atom 101", "is": "the most changed O within 4 Å", "neighbours_(and_how_many_O_each_metal_has)": "Ga at 1.90 Å (3 O), In at 2.19 Å (6 O), In at 2.30 Å (6 O), In at 2.34 Å (5 O)", "from_the_defect_Å": 2.59, "in_the_perfect_film": "Ga at 1.92 Å (4 O), In at 2.15 Å (6 O), In at 2.21 Å (6 O), In at 2.46 Å (6 O)", "moved_from_there_Å": 0.11, "in_the_perfect_film_in_r²SCAN": {"C_Q_MHz": -2.05, "η": 0.54}, "C_Q_MHz": {"r²SCAN": -2.18, "LAK": -2.1, "HSE06": -2.24}, "η": {"r²SCAN": 0.53, "LAK": 0.5, "HSE06": 0.56}}, {"nucleus": "⁷¹Ga of atom 65", "is": "the nearest metal to an H on metal", "neighbours": "O at 1.80, 1.88 and 1.90 Å; H at 1.73 Å; nearest metal In at 3.21 Å", "from_the_defect_Å": 1.73, "in_the_perfect_film": "O at 1.82, 1.85, 1.91 and 1.92 Å; nearest metal In at 3.16 Å", "moved_from_there_Å": 0.06, "in_the_perfect_film_in_r²SCAN": {"C_Q_MHz": -17.8, "η": 0.66}, "C_Q_MHz": {"r²SCAN": -22.4, "LAK": -22.6, "HSE06": -23.7}, "η": {"r²SCAN": 0.72, "LAK": 0.72, "HSE06": 0.74}}], "other_atoms_within_4_Å": {"columns": "the atom (and its neighbours), its distance from the defect in Å, C_Q in MHz in the perfect film in r²SCAN, the same here in r²SCAN, LAK and HSE06, and η here in r²SCAN", "rows": ["In 17 (5 O and 1 H, was 6 O) 2.06 228 -212 -210 -225 0.28", "In 33 (5 O and 1 H, was 6 O) 2.17 258 -321 -322 -340 0.34", "O 112 (In3) 2.76 2.62 2.55 2.33 2.72 0.43", "O 143 (In3) 2.76 2.11 3.73 3.28 4.03 0.88", "O 160 (In3Ga) 2.79 -2.27 -2.82 -2.80 -2.83 0.77", "O 83 (In3Ga) 2.85 1.99 2.34 2.20 2.43 0.69", "O 107 (In3Ga) 2.97 -3.22 -3.13 -2.98 -3.25 0.51", "O 129 (In2Ga) 2.99 -6.05 -6.26 -5.94 -6.52 0.74", "O 121 (In3) 3.11 2.26 3.33 3.08 3.50 0.30", "O 78 (In2Ga) 3.30 -5.05 -4.79 -4.45 -5.01 0.80", "In 14 (6 O) 3.38 308 306 304 321 0.95", "In 18 (5 O) 3.54 -190 -172 -168 -182 0.48", "In 7 (5 O) 3.63 278 309 306 324 0.22", "O 165 (In4) 3.71 2.65 2.62 2.48 2.71 0.71", "O 81 (In2Ga) 3.80 4.81 4.77 4.37 5.04 0.55", "In 23 (5 O) 3.82 -339 358 352 378 0.94"]}, "run_times": ["r²SCAN ground state, with core levels and field gradients, in VASP, 2 runs (180 atoms): 670 to 1,107 s each on 16 vCPUs (AMD EPYC, Intel Xeon).", "LAK ground state, with core levels and field gradients, in VASP (180 atoms): 675 s on 16 vCPUs (Intel Xeon).", "HSE06 ground state, with core levels and field gradients, in VASP (180 atoms): 2,631 s on 16 vCPUs (AMD EPYC)."]}